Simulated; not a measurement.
{"material": "Au(111) on NbC(110) (rock salt structure)", "family": "metal films on conducting carbides and nitrides", "design": {"metal": "Au(111)", "substrate": "NbC(110)"}, "interface": "Au(111) on NbC(110) (rock salt structure)", "metal_structure": "fcc", "model": "A clean film on a clean face, at 0 K. It is strained to a common cell with at least six of its atoms to a layer, and never to a smaller one or a multiple of that, even where the two lattices match, so it usually meets the face at many different sites. The work of adhesion is the work to part them, or twice the metal's surface energy if that is less. The contact angle follows from it by the Young–Dupré equation.", "method": "r²SCAN+rVV10 with PAW at 450 eV, in the DFT code. The learned potential PET-MAD searched for the face's reconstruction and the film's placing, and DFT relaxed the lowest that it found, with the ceramic's lower half held and the film's outer layers rigid. There is no dipole correction. Each material's crystal and surface energy, and an insulator's band edges, were calculated once beforehand, and aren't among this design's timed runs.", "check_against_measurements": {"summary": "The work of adhesion was compared with published wetting, mostly read at second hand (Samsonov 1980, Xiao 1996, Nicholas 1998, Frage 2002, and others). Nearly all is of liquid drops, whose works were divided by 0.78, the median ratio of the liquids' measured tensions to the calculated surface energies. Only six pairs on these crystals were scored, too few for a verdict. Changes between Ag, Cu, Co and Ni on TiN were 0.89 J/m² off, against 1.68 for predicting none. The one change of substrate was 2.7 J/m² off, against a single doubtful angle for Co on ZrN, so the least change is supported only for a change of metal. On TiN and TiC, Ag, Cu, Co and Sn came out 0.5 to 1.2 J/m² too high. Pairs that reacted in the laboratory or were disputed were left out, though some are allowed here, such as Co on TiC. The angle was not scored, and the height is unchecked. Those six are all on the rock salt structure. Two that were found later, Cu on Mo₂C and Ag on Ti₂SnC, were missed by 0.1 and 0.2 J/m². The second was calculated to wet fully, so its value is just twice silver's surface energy. The other structures are unchecked, as are films of Sb, Bi and compounds.", "properties": {"work of adhesion": {"bar": "missed, with an error in a change of 1.30 J/m² where at most 0.45 was allowed, on 4 independent changes where 8 were needed", "least_change_taken_as_resolved": "1.5 J/m²"}}}, "caution": "Some of these results are doubtful; see the notes after them.", "work_of_adhesion_J_per_m2": 2.45, "work_to_part_J_per_m2": 2.98, "work_to_part_before_sides_relax_J_per_m2": 3.24, "work_to_part_by_PET_MAD_J_per_m2": 2.39, "contact_angle_degrees": 0, "metal_surface_energy_J_per_m2": 1.22, "ceramic_surface_energy_mean_of_both_faces_J_per_m2": 3.48, "first_layer_above_highest_ceramic_atom_angstrom": 2.21, "first_layer_to_nearest_ceramic_atom": {"Au–Nb": {"least_angstrom": 2.79, "mean_angstrom": 2.94}, "Au–C": {"least_angstrom": 2.11, "mean_angstrom": 2.76}}, "area_angstrom2": 99.1, "film_principal_strains": [0.0387, 0.0085], "angle_as_laid_between_film_shortest_in_plane_bond_and_face_shortest_repeat_degrees": 6.7, "k_mesh": [4, 2, 1], "structure_relaxed_by_PET_MAD": {"cell_angstrom": [[-6.329, 4.475, 0.0], [-9.494, -8.951, 0.0], [0.0, 0.0, 28.251]], "elements": ["Nb", "Nb", "Nb", "Nb", "Nb", "Nb", "Nb", "C", "C", "C", "C", "C", "C", "C", "Nb", "Nb", "Nb", "Nb", "Nb", "Nb", "Nb", "C", "C", "C", "C", "C", "C", "C", "Nb", "Nb", "Nb", "Nb", "Nb", "Nb", "Nb", "C", "C", "C", "C", "C", "C", "C", "Nb", "Nb", "Nb", "Nb", "Nb", "Nb", "Nb", "C", "C", "C", "C", "C", "C", "C", "Nb", "Nb", "Nb", "Nb", "Nb", "Nb", "Nb", "C", "C", "C", "C", "C", "C", "C", "Nb", "Nb", "Nb", "Nb", "Nb", "Nb", "Nb", "C", "C", "C", "C", "C", "C", "C", "Au", "Au", "Au", "Au", "Au", "Au", "Au", "Au", "Au", "Au", "Au", "Au", "Au", "Au", "Au", "Au", "Au", "Au", "Au", "Au", "Au", "Au", "Au", "Au", "Au", "Au", "Au", "Au", "Au", "Au", "Au", "Au", "Au", "Au", "Au", "Au", "Au", "Au", "Au", "Au", "Au", "Au", "Au", "Au", "Au", "Au", "Au", "Au", "Au", "Au", "Au", "Au"], "positions_angstrom": [[-11.076, -2.238, 5.678], [-7.911, -2.238, 5.678], [-7.911, 2.238, 5.678], [-4.747, -2.238, 5.678], [-4.747, 2.238, 5.678], [-11.076, -6.713, 5.678], [-7.911, -6.713, 5.678], [-11.076, -4.475, 5.5], [-7.911, -4.475, 5.5], [-7.911, 0.0, 5.5], [-4.747, -4.475, 5.5], [-4.747, 0.0, 5.5], [-1.582, 0.0, 5.5], [-14.24, -4.475, 5.5], [-12.658, -4.475, 6.98], [-9.494, -4.475, 6.98], [-9.494, 0.0, 6.98], [-6.329, -4.475, 6.98], [-6.329, 0.0, 6.98], [-3.165, 0.0, 6.98], [-0.0, 0.0, 6.98], [-12.658, -2.237, 7.043], [-9.493, -2.237, 7.043], [-3.164, -2.237, 7.043], [-6.329, -2.237, 7.043], [-6.329, 2.238, 7.043], [-12.658, -6.713, 7.043], [-9.493, -6.713, 7.043], [-11.076, -2.238, 8.652], [-7.911, -2.238, 8.652], [-7.911, 2.238, 8.652], [-4.747, -2.238, 8.652], [-4.747, 2.238, 8.652], [-11.076, -6.713, 8.652], [-7.911, -6.713, 8.652], [-11.076, -4.475, 8.652], [-7.911, -4.475, 8.652], [-7.911, 0.0, 8.652], [-4.747, -4.475, 8.652], [-4.747, 0.0, 8.652], [-1.582, 0.0, 8.652], [-14.24, -4.475, 8.652], [-12.655, -4.47, 10.235], [-9.5, -4.472, 10.235], [-9.492, 0.002, 10.252], [-6.325, -4.473, 10.25], [-6.329, 0.002, 10.253], [-3.168, 0.004, 10.25], [-0.006, 0.005, 10.245], [-12.663, -2.236, 10.224], [-9.489, -2.238, 10.22], [-3.166, -2.238, 10.218], [-6.328, -2.239, 10.221], [-6.333, 2.238, 10.218], [-3.172, 2.239, 10.216], [-9.492, -6.713, 10.222], [-11.071, -2.241, 11.849], [-7.897, -2.228, 11.86], [-7.921, 2.236, 11.858], [-4.74, -2.236, 11.862], [-4.767, 2.233, 11.854], [-11.093, -6.703, 11.844], [-7.918, -6.711, 11.87], [-11.081, -4.474, 11.882], [-7.908, -4.476, 11.888], [-7.906, -0.0, 11.89], [-4.736, -4.48, 11.883], [-4.753, 0.0, 11.888], [-1.599, 0.005, 11.873], [-14.248, -4.474, 11.886], [-12.689, -4.48, 13.282], [-9.473, -4.466, 13.278], [-9.486, 0.005, 13.321], [-6.307, -4.466, 13.317], [-6.328, 0.006, 13.337], [-3.175, 0.01, 13.315], [-9.529, -8.95, 13.303], [-12.656, -2.262, 13.374], [-9.485, -2.261, 13.369], [-3.162, -2.242, 13.366], [-6.32, -2.25, 13.368], [-6.338, 2.242, 13.361], [-12.677, -6.69, 13.371], [-9.507, -6.694, 13.368], [-16.108, -1.959, 15.485], [-18.984, -1.956, 15.525], [-12.594, 2.17, 15.548], [-15.856, 1.979, 15.503], [-18.769, 1.974, 15.486], [-14.426, -4.306, 15.699], [-7.97, 4.583, 15.739], [-11.025, 4.533, 15.739], [-14.229, 4.392, 15.738], [-11.01, -0.134, 15.74], [-14.131, -0.161, 15.7], [-6.365, 2.274, 15.545], [-9.474, 2.22, 15.555], [-14.685, -1.981, 17.999], [-17.553, -2.267, 17.971], [-10.56, 1.284, 18.074], [-13.442, 0.919, 18.096], [-16.312, 0.469, 17.851], [-19.137, 0.127, 17.941], [-6.376, 4.233, 18.086], [-9.396, 3.934, 18.069], [-12.4, 3.618, 18.034], [-15.352, 3.229, 18.034], [-11.861, -1.608, 18.05], [-11.004, 6.377, 18.002], [-7.645, 1.587, 18.034], [-13.127, -2.606, 20.383], [-16.048, -2.95, 20.383], [-8.989, 0.492, 20.383], [-11.91, 0.148, 20.383], [-14.831, -0.196, 20.383], [-17.752, -0.541, 20.383], [-4.851, 3.59, 20.383], [-7.772, 3.246, 20.383], [-10.693, 2.902, 20.383], [-13.614, 2.558, 20.383], [-16.535, 2.213, 20.383], [-9.476, 5.656, 20.383], [-12.397, 5.312, 20.383], [-16.211, -1.229, 22.751], [-19.132, -1.573, 22.751], [-12.072, 1.869, 22.751], [-14.993, 1.525, 22.751], [-17.914, 1.181, 22.751], [-14.507, -3.639, 22.751], [-7.934, 4.967, 22.751], [-10.855, 4.623, 22.751], [-13.776, 4.279, 22.751], [-10.368, -0.541, 22.751], [-13.29, -0.885, 22.751], [-6.23, 2.558, 22.751], [-9.151, 2.213, 22.751]]}, "structure_relaxed_by_DFT": {"cell_angstrom": [[-6.329, 4.475, 0.0], [-9.494, -8.951, 0.0], [0.0, 0.0, 28.251]], "elements": ["Nb", "Nb", "Nb", "Nb", "Nb", "Nb", "Nb", "C", "C", "C", "C", "C", "C", "C", "Nb", "Nb", "Nb", "Nb", "Nb", "Nb", "Nb", "C", "C", "C", "C", "C", "C", "C", "Nb", "Nb", "Nb", "Nb", "Nb", "Nb", "Nb", "C", "C", "C", "C", "C", "C", "C", "Nb", "Nb", "Nb", "Nb", "Nb", "Nb", "Nb", "C", "C", "C", "C", "C", "C", "C", "Nb", "Nb", "Nb", "Nb", "Nb", "Nb", "Nb", "C", "C", "C", "C", "C", "C", "C", "Nb", "Nb", "Nb", "Nb", "Nb", "Nb", "Nb", "C", "C", "C", "C", "C", "C", "C", "Au", "Au", "Au", "Au", "Au", "Au", "Au", "Au", "Au", "Au", "Au", "Au", "Au", "Au", "Au", "Au", "Au", "Au", "Au", "Au", "Au", "Au", "Au", "Au", "Au", "Au", "Au", "Au", "Au", "Au", "Au", "Au", "Au", "Au", "Au", "Au", "Au", "Au", "Au", "Au", "Au", "Au", "Au", "Au", "Au", "Au", "Au", "Au", "Au", "Au", "Au", "Au"], "positions_angstrom": [[-11.076, -2.238, 5.678], [-7.911, -2.238, 5.678], [-7.911, 2.238, 5.678], [-4.747, -2.238, 5.678], [-4.747, 2.238, 5.678], [-11.076, -6.713, 5.678], [-7.911, -6.713, 5.678], [-11.076, -4.475, 5.5], [-7.911, -4.475, 5.5], [-7.911, 0.0, 5.5], [-4.747, -4.475, 5.5], [-4.747, 0.0, 5.5], [-1.582, 0.0, 5.5], [-14.24, -4.475, 5.5], [-12.658, -4.475, 6.98], [-9.494, -4.475, 6.98], [-9.494, 0.0, 6.98], [-6.329, -4.475, 6.98], [-6.329, 0.0, 6.98], [-3.165, 0.0, 6.98], [-0.0, 0.0, 6.98], [-12.658, -2.237, 7.043], [-9.493, -2.237, 7.043], [-3.164, -2.237, 7.043], [-6.329, -2.237, 7.043], [-6.329, 2.238, 7.043], [-12.658, -6.713, 7.043], [-9.493, -6.713, 7.043], [-11.076, -2.238, 8.652], [-7.911, -2.238, 8.652], [-7.911, 2.238, 8.652], [-4.747, -2.238, 8.652], [-4.747, 2.238, 8.652], [-11.076, -6.713, 8.652], [-7.911, -6.713, 8.652], [-11.076, -4.475, 8.652], [-7.911, -4.475, 8.652], [-7.911, 0.0, 8.652], [-4.747, -4.475, 8.652], [-4.747, 0.0, 8.652], [-1.582, 0.0, 8.652], [-14.24, -4.475, 8.652], [-12.659, -4.478, 10.256], [-9.495, -4.477, 10.255], [-9.494, -0.006, 10.261], [-6.334, -4.48, 10.26], [-6.332, -0.002, 10.263], [-3.167, 0.004, 10.256], [0.003, 0.001, 10.254], [-12.66, -2.24, 10.218], [-9.494, -2.24, 10.215], [-3.166, -2.239, 10.212], [-6.328, -2.242, 10.214], [-6.33, 2.238, 10.213], [-3.166, 2.238, 10.214], [-9.496, -6.713, 10.218], [-11.074, -2.243, 11.834], [-7.9, -2.231, 11.839], [-7.92, 2.229, 11.835], [-4.743, -2.232, 11.839], [-4.761, 2.231, 11.836], [-11.086, -6.706, 11.834], [-7.915, -6.713, 11.856], [-11.081, -4.475, 11.846], [-7.916, -4.478, 11.85], [-7.91, -0.002, 11.853], [-4.738, -4.477, 11.836], [-4.752, 0.001, 11.847], [-1.597, 0.001, 11.827], [-14.241, -4.472, 11.847], [-12.685, -4.485, 13.267], [-9.476, -4.466, 13.263], [-9.492, 0.004, 13.284], [-6.308, -4.466, 13.269], [-6.329, 0.0, 13.294], [-3.17, -0.003, 13.272], [-9.525, -8.964, 13.256], [-12.657, -2.255, 13.362], [-9.492, -2.26, 13.353], [-3.164, -2.239, 13.351], [-6.325, -2.244, 13.356], [-6.335, 2.244, 13.346], [-12.667, -6.69, 13.369], [-9.5, -6.7, 13.361], [-16.145, -1.917, 15.445], [-19.019, -1.923, 15.489], [-12.602, 2.191, 15.484], [-15.834, 1.991, 15.455], [-18.759, 1.924, 15.452], [-14.489, -4.283, 15.686], [-7.975, 4.605, 15.701], [-11.017, 4.553, 15.711], [-14.251, 4.401, 15.72], [-11.042, -0.146, 15.702], [-14.1, -0.182, 15.669], [-6.39, 2.27, 15.469], [-9.495, 2.228, 15.483], [-14.665, -2.011, 17.898], [-17.549, -2.265, 17.907], [-10.504, 1.294, 17.977], [-13.381, 0.937, 18.01], [-16.249, 0.429, 17.74], [-19.073, 0.139, 17.833], [-6.39, 4.252, 18.012], [-9.415, 3.945, 17.98], [-12.413, 3.627, 17.949], [-15.351, 3.197, 17.959], [-11.848, -1.612, 17.975], [-11.003, 6.416, 17.912], [-7.618, 1.621, 17.947], [-13.12, -2.604, 20.234], [-16.041, -2.948, 20.234], [-8.982, 0.494, 20.234], [-11.903, 0.15, 20.234], [-14.824, -0.194, 20.234], [-17.745, -0.538, 20.234], [-4.844, 3.593, 20.234], [-7.765, 3.249, 20.234], [-10.686, 2.904, 20.234], [-13.607, 2.56, 20.234], [-16.528, 2.216, 20.234], [-9.469, 5.658, 20.234], [-12.39, 5.314, 20.234], [-16.203, -1.227, 22.601], [-19.124, -1.571, 22.601], [-12.065, 1.872, 22.601], [-14.986, 1.527, 22.601], [-17.907, 1.183, 22.601], [-14.499, -3.636, 22.601], [-7.927, 4.97, 22.601], [-10.848, 4.626, 22.601], [-13.769, 4.281, 22.601], [-10.361, -0.538, 22.601], [-13.282, -0.882, 22.601], [-6.223, 2.56, 22.601], [-9.144, 2.216, 22.601]]}, "work_of_adhesion_is_capped": "The calculated work to part is larger than the metal's own work of cohesion, so the work of adhesion is the latter. The work to part is the interface's, and a margin of under about 0.1 J/m² doesn't settle which would break first.", "notes_on_the_results": {"warnings": ["The first layer's atoms have moved sideways against one another by 0.6 Å in rms, so that layer has turned or rearranged under the rest of the film, and the results are for that structure. In PET-MAD this placing takes 2.39 J/m² to part, against a median of 2.39 for all 16."]}, "run_times": ["search of a film's placings with PET-MAD (136 atoms): 66 s on 16 vCPUs (Intel Xeon).", "r²SCAN+rVV10 relaxation of a slab, 5 runs (52 to 136 atoms): 63 to 699 s each on 16 vCPUs (AMD EPYC, Intel Xeon)."]}